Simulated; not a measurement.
{"formula": "GdFeO3", "space_group": "Pnma", "property": "a calculation that gave no result", "of": "the optical frequencies, with the atoms that move in each", "method": {"name": "lattice dynamics at Γ, starting from the crystal as relaxed in optB88-vdW", "program": "VASP 6.6.1", "in_general": "The harmonic frequencies at the zone centre of the primitive cell are calculated in the ground state's own method and magnetic order, for a metal or an insulator. They leave out the longitudinal shift, anharmonicity and the rest of the zone, so they can't show that a crystal is stable. Against 15 or more crystals' measurements, r²SCAN's and HSE06's highest frequency was typically 2 or 3% off, more if soft. Our DFT code gives the force constants, or VASP the forces on displaced atoms, from which our own scripts take them. The scripts impose the crystal's symmetry and the acoustic sum rule, and find the modes."}, "notes": ["Its times may leave out other runs that it had begun."], "structure": {"cell": {"a": 5.667, "b": 7.653, "c": 5.335}, "sites": [["Gd", "4c", 0.0685, 0.25, 0.4821], ["Fe", "4a", 0, 0, 0], ["O", "4c", 0.4657, 0.25, 0.6045], ["O", "8d", 0.1963, 0.5537, 0.6948]], "relaxed_in": "optB88-vdW", "starting_structure": "a measured one from the Crystallography Open Database"}, "notes_on_the_results": {"notes": ["VASP's energy converged, but its forces still moved by over 0.0005 eV/Å between restarts, which our script counted as an unconverged SCF. That test of ours is probably too strict here."]}, "run_times": {"this_calculation": ["VASP, optB88-vdW forces in one displaced cell for Γ phonons, 2 runs (20 atoms, 180 k-points, spin-polarised): 53 to 62 min each on 16 vCPUs.", "VASP, optB88-vdW forces in one displaced cell for Γ phonons, with its SCF unconverged (20 atoms, 180 k-points, spin-polarised): 67 min on 16 vCPUs (Intel Xeon).", "Together these used 49 vCPU-hours."]}}